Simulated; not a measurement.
{"formula": "CsK2Na3Br6", "space_group": "C2/m", "property": "spin–orbit splittings at the band edges", "method": {"name": "r²SCAN with spin–orbit coupling", "program": "dft", "known_error": "In our tests on 11 semiconductors with no atom heavier than tellurium, r²SCAN's split-off energies were typically 5% under the measured ones (in Carrier and Wei, arXiv:cond-mat/0403409), while its gaps are usually too narrow, and its spin splittings have had only one test against measurement (Sakano et al., arXiv:1205.3005)."}, "notes": ["The bands, and so the gap, were made self-consistent with spin–orbit coupling, with no atom moved.", "The crystal has an inversion, which with time reversal keeps every level twofold, so no band's spins are split.", "The remaining notes are on the crystal's structure and ground state.", "The gap of a halide in r²SCAN+rVV10 is typically 25 to 35% too narrow, by our tests."], "caution": "Some of these results are doubtful; see the notes after them.", "structure": {"cell": {"a": 19.7, "b": 4.42, "c": 9.118, "beta": 104.96}, "sites": [["Cs", "2a", 0, 0, 0], ["K", "4i", 0.3326, 0, 0.6652], ["Na", "2c", 0, 0, 0.5], ["Na", "4i", 0.3333, 0, 0.1728], ["Br", "4i", 0.1619, 0, 0.5949], ["Br", "4i", 0.1794, 0, 0.0732], ["Br", "4i", 0.493, 0, 0.2853]], "relaxed_in": "r²SCAN+rVV10", "starting_structure": "a calculated one from the Alexandria database"}, "values": {"r²SCAN_gap_without_the_coupling_eV": 4.85, "r²SCAN_gap_with_the_coupling_eV": 4.71, "valence_top_at": "Γ", "conduction_bottom_at": "Γ", "valence_spin_splitting_meV": 0, "valence_spin_splitting_coefficient_α_eV_Å": 0, "conduction_spin_splitting_meV": 0, "conduction_spin_splitting_coefficient_α_eV_Å": 0}, "ground_state": {"method": "r²SCAN+rVV10", "program": "dft", "energy_above_hull_meV_per_atom": 43, "magnetic_order": "none"}, "notes_on_the_results": {"notes": ["Without the coupling, the valence edge at Γ has three levels within 70 meV. With it, the second pair of levels there lies 39 meV lower than the first, and the third 179 meV lower. The closest fit to one threefold level has a split-off energy of 152 meV. That doesn't count as a value, since without the coupling another level lies only 106 meV beyond them, and may be among those pairs.", "Without the coupling, the conduction edge isn't a threefold level that lies clear of the other bands, so it gets no split-off energy."]}, "run_times": {"this_property": ["r²SCAN single point, 2 runs (12 atoms): 9 s (24 k-points) and 22 s (108 k-points) on 4 vCPUs (Intel Xeon).", "r²SCAN single point with band energies (12 atoms, 24 k-points, bands at 64 k-points): 9 s on 16 vCPUs (Intel Xeon).", "r²SCAN single point with band energies (12 atoms, 24 k-points, bands at 13 k-points): 10 s on 4 vCPUs (Intel Xeon).", "r²SCAN+SOC single point with band energies (12 atoms, 24 k-points, with a search for the band edges over many further k-points): 13 s on 16 vCPUs (Intel Xeon).", "Together these used 8.6 vCPU-minutes."]}}